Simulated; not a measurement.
{"formula": "Na4Dy3ScTe8", "space_group": "R-3m", "property": "effective masses", "method": {"name": "r²SCAN+rVV10 without spin–orbit coupling or phonons, as the bare bands' conductivity masses, averaged over each edge's carriers at 300 K", "program": "Our DFT code and BoltzTraP2 26.3.1", "known_error": "We have no test with 4f electrons in the core, and in our tests against HSE06 with spin–orbit coupling, r²SCAN's mean masses were 8% off for the electrons of 12 semiconductors and 13% off for the holes of nine, which were mostly too light."}, "notes": ["A carrier's mass is the harmonic mean over directions.", "The distance to the next band is the least at one k-point, among the states within 0.1 eV of the edge.", "Spin–orbit coupling on its heavy atoms can change the masses markedly.", "Real 4f levels, which are left out, can lie within the gap, and then take the place of a band edge.", "Spin–orbit coupling splits a degenerate valence top, and can make the holes' density-of-states mass lighter.", "The calculated cell is nearly 4 copies of a smaller one. That folds the bands, so the next band can be the same one, brought from another wavevector.", "The remaining notes are on the crystal's structure and ground state.", "Dy is calculated as trivalent, with its 4f electrons held in the core, so their moment and levels are left out. Its PAW file is pslibrary's, regenerated with an added f projector that was set by agreement with VASP.", "The gap in r²SCAN+rVV10 is typically 20 to 30% too narrow, by our tests.", "With spin–orbit coupling a gap in r²SCAN+rVV10 is usually too narrow, so it needn't be nearer the real one than the gap without.", "The ground state's values with spin–orbit coupling are our DFT code's without it, plus the changes that VASP finds in r²SCAN, since our DFT code can't add it with our PAW files that hold 4f electrons in the core."], "caution": "The crystal's structure or ground state is in some doubt; see the notes after the results.", "structure": {"cell": {"a": 8.688, "c": 22.261}, "sites": [["Na", "3a", 0, 0, 0], ["Na", "9e", 0.5, 0, 0], ["Dy", "9d", 0.5, 0, 0.5], ["Sc", "3b", 0, 0, 0.5], ["Te", "6c", 0, 0, 0.2456], ["Te", "18h", 0.1619, 0.8381, 0.5769]], "relaxed_in": "r²SCAN+rVV10", "starting_structure": "a calculated one from the Alexandria database"}, "values": {"electron_mass_mₑ": 0.62, "electron_masses_by_direction_mₑ": {"in the ab plane": 0.54, "along c": 0.89}, "electron_density_of_states_mass_mₑ": 1.1, "effective_density_of_conduction_states_at_300_K_per_cm3": 3e+19, "distance_to_the_next_conduction_band_eV": 0.0, "hole_mass_mₑ": 0.48, "hole_masses_by_direction_mₑ": {"in the ab plane": 0.34, "along c": 2.5}, "hole_density_of_states_mass_mₑ": 1.0, "effective_density_of_valence_states_at_300_K_per_cm3": 2.6e+19, "distance_to_the_next_valence_band_eV": 0.0}, "ground_state": {"method": "r²SCAN+rVV10", "program": "our DFT code", "energy_above_hull_meV_per_atom": 5, "magnetic_order_without_4f_moments": "none"}, "notes_on_the_results": {"notes": ["Two bands meet at the valence top, to within 5 meV.", "The remaining notes are on the crystal's structure and ground state.", "The ground state's band edges weren't searched for again with spin–orbit coupling, so its gap with that may be too wide."]}, "run_times": {"this_property": ["Our DFT code, r²SCAN+rVV10 single point with band energies, 6 runs (16 atoms, 25 k-points): from 6 s (bands at 19 k-points) to 23 s (bands at 320 k-points) on 16 vCPUs (AMD EPYC), summing to 1.7 min.", "BoltzTraP2, band interpolation and Boltzmann transport (16 atoms, 6 bands, 598 irreducible k-points): 8 s on 4 vCPUs (Intel Xeon).", "Together these used 28 vCPU-minutes."]}}